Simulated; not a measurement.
{"formula": "Mg2Co5B4", "space_group": "Fmmm", "property": "magnetocrystalline anisotropy and orbital moments", "method": {"name": "r²SCAN with spin–orbit coupling, in the projected form, by second variation, summed by tetrahedra, without the spins' canting", "program": "dft", "known_error": "On 20 ferromagnetic metals in our tests, given their measured structures and orders, it had the measured easy direction for 16 and the anisotropy constant within a factor of two for 10, but another order can reverse its sign. r²SCAN has no unique form for spins that can tilt. On 60 random magnets with small cells, in the DFT code but with smearing, older PAW data and coarser k-meshes, the spin–orbit part in its multicollinear form, which we trust less, differed from the projected form's by a median of 21%, and had the other sign for 6."}, "notes": ["The anisotropy is for 0 K, and includes the dipolar energy. We haven't tested the orbital moments against measurements.", "An element's sites are numbered as they come in the structure.", "The remaining notes are on the crystal's structure and ground state.", "r²SCAN puts the magnetic metals Cr, Fe and Co too low in energy beside many of their compounds, so one that has been made can seem unstable, most of all where that element is among its competing phases.", "r²SCAN can give a metal moments that are too large, or that the real one lacks, and can choose the wrong order."], "caution": "The crystal's structure or ground state is in some doubt; see the notes after the results.", "values": {"anisotropy_constant_MJ_per_m3": 0.22, "anisotropy_energy_meV_per_magnetic_atom": 0.076, "easy_axis": "a", "hard_axis": "b", "direction_is_clear_of_the_k_point_error": true, "spin_magnetisation_T": 0.09, "orbital_moments_μB": {"spins along a": {"Co1": 0.004, "Co2": 0.028}, "spins along c": {"Co1": 0.016, "Co2": 0.035}}}, "structure": {"cell": {"a": 4.847, "b": 8.772, "c": 10.521}, "sites": [["Mg", "8i", 0, 0, 0.3609], ["Co", "4a", 0, 0, 0], ["Co", "8e", 0.25, 0.25, 0], ["Co", "8f", 0.25, 0.25, 0.25], ["B", "16m", 0, 0.146, 0.1371]], "relaxed_in": "r²SCAN", "starting_structure": "a calculated one from the Alexandria database"}, "ground_state": {"method": "r²SCAN", "program": "dft", "energy_above_hull_meV_per_atom": 33, "magnetic_order": "ferromagnetic", "kind_of_order_is_decided_in_this_method": false}, "notes_on_the_results": {"notes": ["Spin–orbit coupling is added to the collinear state by second variation. In r²SCAN the spin moments within atomic spheres are Co1 −0.23, Co2 0.57 μB.", "The easiest direction is a. Spins along c cost 0.076 meV per magnetic atom more, and along b, the hardest, 0.087. The barrier between the first two is K = 0.217 MJ/m³, to within about 0.009 from the k-points and how they are summed.", "In meV per magnetic atom, the energy along c less that along a is made of +0.078 from spin–orbit coupling in second variation with smearing, −0.006 from removing the smearing and +0.003 from the dipolar fields between the atoms (without a sample's shape). Half the change in each element's spin–orbit energy is Mg +0.000, Co +0.077, B +0.000. That splits what two elements cause together equally between them, and would add up to the first part if second order were exact.", "Orbital moments are means over a site's atoms, projected on orthogonalised (Löwdin) atomic orbitals, in second variation, and positive where parallel to the atom's spin.", "The anisotropy field 2|K|/M would be 6.2 T and the hardness 5.94, but no field, magnetic hardness or energy product is given as a value where μ₀M is under 0.2 T.", "The dipolar part is summed over the spin density of the run without spin–orbit coupling. It leaves out each atom's field on itself, taking an atom to be all the points that lie nearest to it.", "In its projected form, r²SCAN sees the spin density only along the direction that is being tested, so a tilt of the spins away from that direction has no exchange field. Symmetry lets the spins cant when they lie along some of these directions. The projected form leaves out the energy of that canting, which can exceed the whole anisotropy, and reverse its sign.", "The finest k-mesh has 4,096 points. The directions' energies are summed on it by tetrahedra, which have no smearing but converge more slowly with the k-mesh. The density, the spin and orbital moments and the elements' shares have a Gaussian smearing of 0.1 eV. The PAW data and the cutoff, of 561 eV, are the defaults of the DFT code.", "The remaining notes are on the crystal's structure and ground state.", "The magnetic order is undecided, since the lowest states are too close to rank with confidence."]}, "run_times": {"this_property": ["r²SCAN single point (11 atoms, 8×8×8 k-mesh, spin-polarised): 70 s on 4 vCPUs (Intel Xeon).", "NumPy and SciPy, dipolar sum over the spin density: 10 s on 4 vCPUs (Intel Xeon).", "r²SCAN single point with force-theorem magnetic anisotropy, continued from the converged state (11 atoms, 8×8×8 k-mesh, 16×16×16 k-mesh for the non-self-consistent bands, spin-polarised): 9.2 min on 4 vCPUs (Intel Xeon).", "Together these used 42 vCPU-minutes."]}}